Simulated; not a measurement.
{"formula": "Pd2Hg5", "space_group": "P4/mbm", "property": "relaxed structure and formation energy", "method": {"name": "r²SCAN", "program": "our DFT code", "known_error": "On alloys and other crystals with few anions or none in our tests, it missed measured formation enthalpies by 0.05 eV per atom and volumes by 1.5% on average. Its competing phases and elements may have used any of our builds. Put on one zero, their energies agreed within 0.13 meV per atom in nine of ten, but about one magnetic run in fifty ended in another state."}, "notes": ["A learned potential took the relaxation's first steps, and DFT finished it. No distortion of lower symmetry was looked for, except any that an order of spins or orbitals brings, so the crystal may be unstable against one.", "The values with spin–orbit coupling rest on a further run, with no atom moved. All the others leave it out. In our tests on six compounds, our DFT code and VASP differed by 0.01 eV per atom on average in the coupling's effect on the formation energy.", "The hull is built from a list of measured and predicted phases of these elements, in the same method. Most of those were relaxed by a learned potential and then loosely by DFT, which in a few left the potential's cell as it was.", "In our tests the cohesive energies of 22 transition metals missed by 0.4 eV per atom on average, and a compound carries its elements' errors in proportion.", "The states at the Fermi level are averaged over about 0.1 eV.", "A label such as Hg1 counts that element's sites, in the structure's order.", "Our list of phases has no other structure of this formula, so none was compared."], "values": {"formation_energy_eV_per_atom": -0.106, "energy_above_hull_meV_per_atom": 55, "cohesive_energy_eV_per_atom": 1.61, "band_gap_eV": 0.0, "states_at_fermi_level_per_eV_per_atom": 0.42, "unenhanced_sommerfeld_coefficient_mJ_per_K2_per_mol_of_atoms": 0.99, "density_g_per_cm3": 14.23, "volume_Å3_per_atom": 20.26, "magnetic_order": "none", "formation_energy_with_spin_orbit_eV_per_atom": -0.137, "band_gap_with_spin_orbit_eV": 0.0, "states_at_fermi_level_with_spin_orbit_per_eV_per_atom": 0.43, "dimensions_of_bonding": 3, "is_polar": false, "nearest_neighbours_Å": {"Pd–Hg": 2.9}, "neighbours": {"Pd": "10 Hg (2 at 2.90, 4 at 2.92 and 4 at 3.03 Å) and 2 Pd at 2.97 Å", "Hg1": "4 Pd at 2.90 Å and 6 Hg (4 at 2.96 and 2 at 2.97 Å)", "Hg2": "4 Pd (2 at 2.92 and 2 at 3.03 Å) and 6 Hg (3 at 2.96, 2 at 2.97 and 1 at 3.20 Å)"}, "lowest_mixture_of_other_formulas": [{"formula": "PdHg2", "space_group": "P4/mmm", "share_of_atoms": 0.643, "formation_energy_eV_per_atom": -0.178, "structure_is_by_analogy": true}, {"formula": "PdHg4", "space_group": "Im-3m", "share_of_atoms": 0.357, "formation_energy_eV_per_atom": -0.132, "structure_is_by_analogy": true}], "energy_above_that_mixture_meV_per_atom": 55}, "measured": ["Measured at an unlisted temperature: a = 9.463 Å and c = 3.031 Å (Monatshefte für Chemie 96, 884, 1965; COD 1523591). The relaxed volume is 4.5% larger. In the measured cell, the relaxed fractional coordinates put the farthest atom 0.40 Å from its measured place. One Hg atom's 4 nearest Pd in the measured crystal lie at a mean of 3.19 Å, and in the relaxed one the same atoms lie at a mean of 2.90 Å. One Hg atom's 6 nearest Hg in the measured crystal lie at a mean of 2.79 Å, and in the relaxed one the same atoms lie at a mean of 2.96 Å. Either the calculation or the measurement may be at fault, since published coordinates are often much less sure than the cell.", "Measured: volume 19.39 Å³/atom (diffraction)."], "structure": {"cell": {"a": 9.772, "c": 2.971}, "sites": [["Pd", "4g", 0.1801, 0.6801, 0], ["Hg", "2c", 0, 0.5, 0.5], ["Hg", "8j", 0.0641, 0.2041, 0.5]], "relaxed_in": "r²SCAN", "before_relaxation": {"source": "a calculated one from the Materials Project", "space_group": "P4/mbm", "cell": {"a": 9.809, "c": 2.979}, "sites": [["Pd", "4g", 0.1801, 0.6801, 0], ["Hg", "2c", 0, 0.5, 0.5], ["Hg", "8j", 0.0637, 0.2038, 0.5]]}}, "notes_on_the_results": {"notes": ["The formation energy is relative to fcc Pd (ferromagnetic in r²SCAN, unlike the real metal; the moments lower that metal by about 10 meV per Pd atom) and solid Hg.", "The relaxed crystal is itself among the listed phases, one from the Materials Project, and the Materials Project or the COD lists a sample in its space group.", "No lower state came from starting with parallel or opposed spins."]}, "run_times": {"relaxation_and_ground_state": ["The learned potential PET-MAD, first guess at the structure, which DFT may not use (14 atoms): 11 s on 4 vCPUs (Intel Xeon).", "Our DFT code, r²SCAN single point, 8 runs (14 atoms): from 13 s (108 k-points, light settings) to 2.1 min (108 k-points, spin-polarised, light settings) on 4 vCPUs (Intel Xeon), summing to 5.5 min.", "Our DFT code, r²SCAN single point, 3 runs (28 atoms, 54 k-points, spin-polarised, light settings): 12 to 22 s each on 16 vCPUs, summing to 47 s.", "Our DFT code, r²SCAN relaxation, 2 runs (14 atoms, 5 steps): 10 s (126 k-points) and 16 s (324 k-points) on 16 vCPUs (AMD EPYC).", "Our DFT code, r²SCAN single point with band energies (14 atoms, 144 k-points, bands at 108 k-points): 18 s on 16 vCPUs (AMD EPYC).", "Our DFT code, r²SCAN single point with density of states (14 atoms, 90 k-points, 720-point k-mesh for the density of states): 13 s on 16 vCPUs (AMD EPYC).", "Our DFT code, r²SCAN+SOC single point with density of states (14 atoms, 90 k-points, 720-point k-mesh for the density of states): 46 s on 16 vCPUs (Intel Xeon).", "Together these used 63 vCPU-minutes."]}}